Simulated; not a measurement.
{"formula": "MnSi", "space_group": "P2_13", "property": "relaxed structure and ground state", "method": {"name": "SCAN", "program": "VASP 6.6.1", "in_general": "The crystal is relaxed with density functional theory in VASP, a plane-wave PAW code, using SCAN, a meta-GGA functional, with spin. DFT starts from a learned potential's guess (PET-MAD or PET-OMat) where that lies near the starting structure, and from the starting structure too where the guess goes far. A few collinear magnetic orders are tried wherever a moment survives, and the relaxation keeps the starting symmetry unless such an order lowers it. All this is at 0 K, for perfectly ordered crystals, without zero-point energy, spin–orbit coupling, a Hubbard U or long-range dispersion forces. VASP gives the energies, forces and stresses, and our own optimiser moves the atoms and the cell, with the stress corrected for the finite cutoff."}, "structure": {"cell": {"a": 4.545}, "sites": [["Mn", "4a", 0.1106, 0.1106, 0.1106], ["Si", "4a", 0.4049, 0.4049, 0.4049]], "relaxed_in": "SCAN", "starting_structure": "a measured one from the Crystallography Open Database", "before_relaxation": {"space_group": "P2_13", "cell": {"a": 4.556}, "sites": [["Mn", "4a", 0.1119, 0.1119, 0.1119], ["Si", "4a", 0.4038, 0.4038, 0.4038]]}}, "values": {"volume_Å3_per_atom": 11.73, "density_g_per_cm3": 5.87, "formation_energy_eV_per_atom": -0.335, "band_gap_eV": 0.0, "magnetic_order": "ferromagnetic", "net_spin_moment_μB_per_formula_unit": 2.0, "largest_atomic_spin_moment_μB": 2.16}, "measured": ["Measured at an unlisted temperature: a = 4.556 Å (Jørgensen and Rasmussen, Powder Diffraction, 1991; COD 9013972). The relaxed volume is 0.7% smaller. In the measured cell, the relaxed fractional coordinates put every atom within 0.01 Å of its measured place."], "notes_on_the_results": {"notes": ["Relaxed MnSi: space group P2_13, 8 atoms in the primitive cell, 11.73 Å³ per atom, 5.87 g/cm³", "Neighbours: Mn has 7 Si (1 at 2.32, 3 at 2.39 and 3 at 2.52 Å) and 6 Mn at 2.79 Å. Si has 7 Mn (1 at 2.32, 3 at 2.39 and 3 at 2.52 Å). The shortest Si–Si distance is 2.81 Å.", "Formation energy: −0.335 eV per atom, from antiferromagnetic δ-Mn (space group Im-3m, not its usual form) and Si (space group Fd-3m).", "Magnetism: ferromagnetic, with a net moment of 2.00 μB per formula unit (μ₀M = 0.995 T). The moments within atomic spheres, whose radii are about 0.4 of each atom's shortest bond and so grow with it, are Mn 2.16, Si −0.16 μB.", "This is the lowest state found from 14 collinear starts. On the structure relaxed from parallel spins, rougher runs with fewer k-points give the states these energies in meV per Mn, by the share of Mn–Mn pairs that are opposed: parallel, 0; 1/3 at 2.79 Å, 2/3 at 4.11 Å and 2/3 at 4.39 Å, +56; 1/3 at 2.79 Å, 2/3 at 4.11 Å and 1/3 at 4.39 Å, +72; 1/3 at 2.79 Å, 1/3 at 4.11 Å and 2/3 at 4.39 Å (0.6 to 1.9 μB on Mn), +84. With each relaxed and with the full k-points, the best other state lies 44 meV per Mn higher. The list leaves out further states, from +91 up.", "Band gap (SCAN): none, so it is a metal. Its electrons could fill whole bands, but these overlap the next by at least 1.44 eV. The density of states at the Fermi level, averaged over about 0.1 eV, is 0.25 per eV per atom. Its spin polarisation is 65%, in favour of the minority spin."]}, "run_times": {"this_calculation": ["VASP, SCAN single point, 9 runs (8 atoms): from 68 s (54 k-points, spin-polarised, light settings) to 7.3 min (250 k-points, spin-polarised, light settings) on 4 vCPUs (AMD EPYC), summing to 36 min.", "VASP, SCAN single point, 10 runs (16 atoms, spin-polarised): from 5.1 min (5×5×5 k-mesh, light settings) to 2.1 h (128 k-points, light settings) on 16 vCPUs, summing to 6.7 h.", "The learned potential PET-OMat, finite-difference Hessian to precondition DFT's relaxation, 3 runs: from 5 s (8 atoms) to 14 s (16 atoms) on 4 vCPUs (AMD EPYC), summing to 33 s.", "VASP, SCAN relaxation, 3 runs (spin-polarised): from 4.9 min (8 atoms, 250 k-points, 3 steps) to 61 min (16 atoms, 120 k-points, 5 steps) on 16 vCPUs (AMD EPYC), summing to 92 min.", "VASP, SCAN single point with band energies (8 atoms, 432 k-points, bands at 69 k-points, spin-polarised): 5.5 min on 16 vCPUs (AMD EPYC).", "Together these used 135 vCPU-hours."]}}